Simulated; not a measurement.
{"case": "Sb in place of As at the interface of Al(001) on GaAs(001), ending in As", "method": "The results below are calculated by density functional theory, and not measured. Each follows the name of its functional. The learned potential PET-MAD relaxed 54 starting structures. From its lowest, r²SCAN in our DFT code (PAW, 500 eV, Gaussian smearing of 0.1 eV) relaxed 4 to 0.02 eV/Å on a shifted 3×3 k-mesh, and gave the listed sites' values on 5×5. The slab has a dipole correction. Its two ends are held, at the distance that PET-MAD's relaxation or else the clean cell gave, unless r²SCAN's stress across it was over 0.3 GPa and so reset that. HSE06, also in our DFT code, ran on the whole cell at r²SCAN's structures. Its value is its difference from r²SCAN on 3×3, added to r²SCAN's. Taking that on 2×2 instead moves the energies and shifts that are given by up to 0.01 eV. For 3 of HSE06's sites our DFT code warned that a state with a gap or unpaired electrons might lie lower, which wasn't pursued. Band edges are the bulk crystal's in the same functional, placed in the cell by the potential at its atoms. For the lower density, only each region's lowest site, and any undistorted rival of a distorted one, were relaxed again by r²SCAN in a wider cell, with spin where they had it and values on 3×3. The meshes leave a change of under about 0.03 eV between the densities unresolved. A site has spin only where a moment is given. Nothing has spin–orbit coupling.", "check_against_measurements": "Too few measurements were found to check this method on compounds: r²SCAN missed 5 measured shifts of the barrier, all but one by hydrogen at an unknown density, by 0.06 eV (root mean square), against 0.14 eV for guessing no change. At contacts on Si and Ge the same method failed its checks of both segregation energies and shifts. No measurement tested a segregation or partition energy at a contact on a compound, which site is lowest, the barriers themselves, or any value in HSE06 or at the lower density.", "numerical_checks": "In 24 cases at contacts, r²SCAN single points in VASP came within 0.08 eV of our DFT code's for one segregation energy each and any shift, and a finer k-mesh moved those by up to 0.04 eV. A longer search found no lower site for that energy but for a form of Se in Si that only a dense sheet can take. A slab thinner by a fifth moved four dopants' energies at one contact by up to 0.07 eV from the semiconductor's interior and 0.13 eV from the metal's.", "limits": "This is one ordered interface at 0 K, with one dopant atom in each cell. It has no steps, dislocations, vacancies, clusters or second phases, which can dominate a real sample, and nothing tests whether so much of the dopant would dissolve.", "interface": "Calculated figures here are r²SCAN's, unless another method is named. Al (fcc, space group Fm-3m, with a = 3.99 Å before straining) is laid with its (001) face on GaAs(001), and its [1 0 0] direction along the semiconductor's [1 1 0]. The semiconductor has r²SCAN's own lattice, and the contact is strained to fit it, by +0.4% both along that direction and across it. This orientation was picked because it fits a small cell, and needn't be the one in which a real film grows. The GaAs ends in a plane of 4 As. The next plane has 4 Al, and the one over it 8 Al. The bonds from the semiconductor to the contact, up to 1.2 times the sum of the covalent radii, are 8 As–Al of 2.50 Å. The slab has 29 Å of the semiconductor under 16 Å of the contact. The contact's far face is held on the strained crystal's sites, and is bare. Hydrogen closes 6 of the 8 bonds of the semiconductor's far face, and lone pairs fill the rest. The learned potential PET-MAD searched over where the contact begins and how the two lie, with single atoms of Al added or removed, and r²SCAN relaxed 10 of its lowest structures. The lowest of those was taken. Short anneals with that potential then found no lower arrangement of the same atoms. The search may have missed a lower structure, and kept only abrupt ones, so any mixing or further reaction of the two crystals is left out. The structure wasn't compared with a measured one.", "definitions": "The segregation energy is that of the cell with Sb on the lowest site found at the interface, less that with it on the lowest found in one side's interior, both in place of As. It is negative where the dopant prefers the interface, which reaches from about 3.8 Å under the boundary to 3.7 Å over it. The boundary is the height at which GaAs, below, meets Al. The energies in sites count from that lowest site at the interface. Every cell is neutral and has one dopant, so in an interior too the dopants form a sheet. Its carriers can pass to the other side, 1 to 2 nm away, so that reference isn't a bulk crystal's at a set Fermi level. The shift is the doped cell's barrier for electrons less the clean cell's, from the electrostatic potential at the deep atoms of each side, so that it includes any band bending in the first 1 to 2 nm. The barrier for holes changes by as much the other way. A barrier lies between the Fermi level and a band edge of bulk GaAs, and is negative where the Fermi level is in that band. It wasn't tried in place of Ga or Al or as an interstitial, where it may lie lower.", "dopant_density_in_1e14_per_cm2": 1.56, "segregation_energy_eV": {"from the interior of GaAs": {"r2SCAN": -0.06, "HSE06": -0.07}}, "electron_barrier_shift_eV": {"r2SCAN": 0.0, "HSE06": 0.0}, "lowest_site_at_the_interface": {"relaxed_in": "r2SCAN", "place": "the first atomic layer of GaAs", "sort": "in place of As", "height_over_the_boundary_A": -0.7, "neighbours": "2 Ga at 2.61 Å and 2 Al at 2.66 Å", "replaces_atom": 75}, "barriers_eV": {"r2SCAN": {"clean": {"for electrons": 0.47, "for holes": 0.49}, "doped": {"for electrons": 0.47, "for holes": 0.49}}, "HSE06": {"clean": {"for electrons": 0.69, "for holes": 0.66}, "doped": {"for electrons": 0.69, "for holes": 0.66}}}, "at_a_lower_density_in_r2SCAN": {"dopant_density_in_1e14_per_cm2": 0.78, "segregation_energy_eV": {"from the interior of GaAs": null}, "electron_barrier_shift_eV": null, "neighbours_at_the_interface": "2 Ga at 2.62 Å and 2 Al at 2.66 Å"}, "sites": [{"relaxed_in": "r2SCAN", "place": "the interior of GaAs", "sort": "in place of As", "height_over_the_boundary_A": -14.9, "neighbours": "4 Ga at 2.58 Å", "replaces_atom": 38, "counts_as_the_interface": false, "energy_eV": {"r2SCAN": 0.06, "HSE06": 0.07}}, {"relaxed_in": "r2SCAN", "place": "the seventh atomic layer of GaAs", "sort": "in place of As", "height_over_the_boundary_A": -9.3, "neighbours": "4 Ga at 2.58 Å", "replaces_atom": 42, "counts_as_the_interface": false, "energy_eV": {"r2SCAN": 0.06}}, {"relaxed_in": "r2SCAN", "place": "the third atomic layer of GaAs", "sort": "in place of As", "height_over_the_boundary_A": -3.6, "neighbours": "4 Ga at 2.58 Å", "replaces_atom": 73, "counts_as_the_interface": true, "energy_eV": {"r2SCAN": 0.05, "HSE06": 0.06}, "electron_barrier_shift_eV": {"r2SCAN": -0.01, "HSE06": -0.01}}, {"relaxed_in": "r2SCAN", "place": "the first atomic layer of GaAs", "sort": "in place of As", "height_over_the_boundary_A": -0.7, "neighbours": "2 Ga at 2.61 Å and 2 Al at 2.66 Å", "replaces_atom": 75, "counts_as_the_interface": true, "energy_eV": {"r2SCAN": 0.0, "HSE06": 0.0}, "electron_barrier_shift_eV": {"r2SCAN": 0.0, "HSE06": 0.0}}], "change_in_an_electrons_potential_energy": {"about": "In r²SCAN, with the dopant on that lowest site: the median over the other atoms in slices of 4 Å, against the deep atoms of GaAs.", "height_over_the_boundary_A": [-29, -26, -22, -18, -14, -10, -6, -2, 2, 6, 10, 14, 17], "eV": [0.0, 0.0, 0.0, 0.0, 0.0, 0.0, 0.0, -0.01, 0.0, 0.0, 0.0, 0.0, 0.0]}, "why_null": ["For the lower density's energy from GaAs and the lower density's shift: the wider cell rearranged away from the dopant."], "structures": {"about": "Cartesian positions in Å, both relaxed in r²SCAN. The doped one has the lowest site at the interface, and began from PET-MAD's relaxed structure. Atoms count from 1.", "cell": [[8.0141, 0.0, 0.0], [0.0, 8.0141, 0.0], [0.0, 0.0, 59.9355]], "boundary_z": 36.67, "held_atoms": [1, 2, 8, 9, 15, 16, 22, 23, 29, 30, 31, 32, 33, 34, 122, 123, 127, 128, 132, 133, 137, 138, 142, 143, 147, 148, 152, 153, 157, 158], "clean": ["As 3.995 6.069 7.632", "Ga 6.172 2.026 9.239", "As 5.999 4.025 10.653", "Ga 8.002 7.999 12.073", "As 8.002 2.008 13.477", "Ga 2.000 6.017 14.912", "As 1.991 0.006 16.332", "As 3.995 1.874 8.020", "Ga 5.825 6.033 9.238", "As 5.998 0.018 10.654", "Ga 8.002 4.032 12.074", "As 8.002 6.016 13.508", "Ga 1.982 2.010 14.912", "As 1.991 4.013 16.332", "As 8.002 5.881 8.020", "Ga 1.818 2.026 9.239", "As 1.991 4.025 10.653", "Ga 3.995 0.025 12.075", "As 3.995 2.009 13.508", "Ga 5.989 6.017 14.912", "As 5.998 0.006 16.332", "As 8.002 2.061 7.632", "Ga 2.165 6.033 9.238", "As 1.992 0.018 10.654", "Ga 3.995 3.992 12.073", "As 3.995 6.015 13.478", "Ga 6.007 2.010 14.912", "As 5.998 4.013 16.332", "H 3.995 4.561 7.507", "H 3.995 0.508 7.383", "H 3.995 2.656 6.738", "H 8.002 6.661 6.736", "H 8.002 4.514 7.386", "H 8.002 0.553 7.507", "Ga 3.995 4.011 17.752", "As 3.994 6.016 19.169", "Ga 5.999 2.009 20.591", "As 5.998 4.013 22.011", "Ga 8.001 0.006 23.431", "As 8.001 2.009 24.850", "Ga 1.991 6.016 26.270", "As 1.990 0.006 27.690", "Ga 3.994 4.013 29.109", "Ga 3.995 0.008 17.752", "As 3.994 2.010 19.173", "Ga 5.997 6.017 20.591", "As 5.998 0.006 22.011", "Ga 8.001 4.013 23.431", "As 8.001 6.016 24.851", "Ga 1.990 2.009 26.270", "As 1.990 4.013 27.690", "Ga 3.994 0.006 29.109", "Ga 8.002 4.015 17.752", "As 8.001 6.017 19.173", "Ga 1.990 2.009 20.591", "As 1.991 4.013 22.011", "Ga 3.994 0.006 23.431", "As 3.994 2.009 24.851", "Ga 5.997 6.016 26.270", "As 5.997 0.006 27.690", "Ga 8.001 4.013 29.109", "Ga 8.002 0.004 17.751", "As 8.001 2.009 19.169", "Ga 1.992 6.017 20.591", "As 1.991 0.006 22.011", "Ga 3.994 4.013 23.431", "As 3.994 6.016 24.850", "Ga 5.998 2.009 26.270", "As 5.997 4.013 27.690", "Ga 8.001 0.006 29.109", "As 3.994 6.016 30.529", "Ga 5.997 2.009 31.949", "As 5.997 4.013 33.367", "Ga 8.000 0.005 34.785", "As 8.000 2.009 36.229", "Al 8.000 2.008 39.719", "Al 5.996 2.008 41.688", "Al 3.992 2.008 43.613", "Al 3.993 6.015 39.719", "Al 3.992 0.005 41.652", "Al 1.989 0.005 43.620", "Al 1.989 2.009 37.740", "As 3.994 2.009 30.529", "Ga 5.997 6.016 31.949", "As 5.997 0.006 33.367", "Ga 8.000 4.012 34.785", "As 8.000 6.016 36.229", "Al 5.996 0.005 39.626", "Al 5.996 6.015 41.688", "Al 3.992 6.015 43.613", "Al 5.996 4.012 39.626", "Al 3.992 4.012 41.652", "Al 1.989 4.012 43.620", "Al 1.989 6.016 37.740", "As 8.001 6.016 30.529", "Ga 1.990 2.009 31.949", "As 1.990 4.013 33.367", "Ga 3.993 0.005 34.785", "As 3.993 2.009 36.229", "Al 3.993 2.008 39.719", "Al 1.989 2.008 41.688", "Al 7.999 2.008 43.613", "Al 1.989 0.005 39.626", "Al 7.999 0.005 41.652", "Al 5.996 0.005 43.620", "Al 5.997 2.009 37.740", "As 8.001 2.009 30.529", "Ga 1.990 6.016 31.949", "As 1.990 0.006 33.367", "Ga 3.993 4.012 34.785", "As 3.993 6.016 36.229", "Al 1.989 4.012 39.626", "Al 1.989 6.015 41.688", "Al 7.999 6.015 43.613", "Al 8.000 6.015 39.719", "Al 7.999 4.012 41.652", "Al 5.996 4.012 43.620", "Al 5.996 6.016 37.740", "Al 5.996 2.008 45.585", "Al 3.992 2.008 47.532", "Al 1.988 2.008 49.483", "Al 7.998 2.008 51.447", "Al 6.001 2.008 53.435", "Al 3.992 0.005 45.579", "Al 1.988 0.005 47.539", "Al 7.999 0.005 49.479", "Al 5.995 0.004 51.447", "Al 3.997 0.004 53.435", "Al 5.996 6.015 45.585", "Al 3.992 6.015 47.532", "Al 1.988 6.015 49.483", "Al 7.998 6.015 51.447", "Al 6.001 6.015 53.435", "Al 3.992 4.012 45.579", "Al 1.988 4.012 47.539", "Al 7.999 4.012 49.479", "Al 5.995 4.011 51.447", "Al 3.997 4.011 53.435", "Al 1.988 2.008 45.585", "Al 7.999 2.008 47.532", "Al 5.995 2.008 49.483", "Al 3.991 2.008 51.447", "Al 1.994 2.008 53.435", "Al 7.999 0.005 45.579", "Al 5.995 0.005 47.539", "Al 3.991 0.005 49.479", "Al 1.988 0.004 51.447", "Al 8.004 0.004 53.435", "Al 1.988 6.015 45.585", "Al 7.999 6.015 47.532", "Al 5.995 6.015 49.483", "Al 3.991 6.015 51.447", "Al 1.994 6.015 53.435", "Al 7.999 4.012 45.579", "Al 5.995 4.012 47.539", "Al 3.991 4.012 49.479", "Al 1.988 4.011 51.447", "Al 8.004 4.011 53.435"], "doped": ["As 3.995 6.069 7.573", "Ga 6.172 2.026 9.179", "As 5.998 4.025 10.593", "Ga 8.002 7.999 12.013", "As 8.002 2.008 13.416", "Ga 2.000 6.017 14.851", "As 1.991 0.007 16.269", "As 3.995 1.874 7.961", "Ga 5.825 6.033 9.179", "As 5.998 0.018 10.594", "Ga 8.002 4.032 12.014", "As 8.002 6.016 13.447", "Ga 1.982 2.010 14.850", "As 1.991 4.013 16.269", "As 8.002 5.881 7.961", "Ga 1.818 2.026 9.179", "As 1.991 4.025 10.593", "Ga 3.995 0.025 12.014", "As 3.995 2.009 13.447", "Ga 5.990 6.017 14.851", "As 5.998 0.007 16.269", "As 8.002 2.061 7.573", "Ga 2.165 6.033 9.179", "As 1.991 0.018 10.594", "Ga 3.995 3.992 12.013", "As 3.995 6.015 13.417", "Ga 6.007 2.010 14.850", "As 5.999 4.014 16.270", "H 3.995 4.561 7.448", "H 3.995 0.508 7.324", "H 3.995 2.656 6.678", "H 8.002 6.661 6.677", "H 8.002 4.514 7.326", "H 8.002 0.553 7.447", "Ga 3.995 4.011 17.688", "As 3.994 6.017 19.104", "Ga 5.999 2.010 20.527", "As 5.997 4.015 21.945", "Ga 8.001 0.005 23.362", "As 8.001 2.010 24.776", "Ga 1.990 6.018 26.204", "As 1.988 0.011 27.618", "Ga 3.995 4.003 29.030", "Ga 3.995 0.009 17.688", "As 3.994 2.010 19.110", "Ga 5.996 6.017 20.525", "As 5.997 0.006 21.945", "Ga 8.001 4.016 23.362", "As 8.001 6.018 24.784", "Ga 1.987 2.011 26.196", "As 1.988 4.010 27.618", "Ga 3.994 0.017 29.030", "Ga 8.002 4.016 17.689", "As 8.002 6.017 19.109", "Ga 1.990 2.010 20.527", "As 1.992 4.015 21.945", "Ga 3.994 0.006 23.365", "As 3.995 2.010 24.783", "Ga 5.999 6.018 26.205", "As 6.001 0.011 27.619", "Ga 8.002 4.012 29.044", "Ga 8.002 0.004 17.689", "As 8.002 2.010 19.106", "Ga 1.993 6.017 20.525", "As 1.992 0.006 21.945", "Ga 3.994 4.014 23.365", "As 3.995 6.018 24.786", "Ga 6.002 2.010 26.196", "As 6.002 4.010 27.618", "Ga 8.002 0.009 29.043", "As 3.993 6.017 30.424", "Ga 5.997 2.010 31.891", "As 5.982 4.032 33.290", "Ga 7.999 -0.087 34.672", "Sb 7.999 2.008 36.231", "Al 7.998 2.010 39.703", "Al 6.010 2.009 41.705", "Al 3.991 2.009 43.623", "Al 3.991 6.017 39.721", "Al 3.991 -0.002 41.670", "Al 1.985 0.006 43.630", "Al 2.129 2.008 37.800", "As 3.993 2.011 30.466", "Ga 5.978 6.018 31.854", "As 5.981 -0.012 33.290", "Ga 8.001 4.105 34.674", "As 7.999 6.017 36.200", "Al 5.995 -0.006 39.643", "Al 5.998 6.017 41.695", "Al 3.991 6.016 43.622", "Al 5.996 4.026 39.643", "Al 3.991 4.021 41.670", "Al 1.985 4.013 43.630", "Al 1.987 6.018 37.726", "As 8.000 6.018 30.458", "Ga 1.990 2.011 31.891", "As 2.005 4.033 33.290", "Ga 3.993 -0.009 34.741", "As 3.993 2.011 36.161", "Al 3.991 2.010 39.793", "Al 1.973 2.009 41.705", "Al 7.998 2.009 43.627", "Al 1.987 -0.006 39.643", "Al 7.998 0.007 41.659", "Al 5.998 0.006 43.630", "Al 5.857 2.011 37.801", "As 8.001 2.010 30.469", "Ga 2.008 6.018 31.854", "As 2.006 -0.011 33.289", "Ga 3.994 4.031 34.739", "As 3.992 6.017 36.208", "Al 1.987 4.025 39.642", "Al 1.985 6.016 41.695", "Al 7.998 6.016 43.623", "Al 7.998 6.017 39.713", "Al 7.999 4.012 41.658", "Al 5.998 4.013 43.630", "Al 5.997 6.017 37.727", "Al 5.996 2.009 45.593", "Al 3.991 2.009 47.538", "Al 1.988 2.008 49.488", "Al 7.998 2.008 51.447", "Al 6.001 2.008 53.436", "Al 3.991 0.006 45.586", "Al 1.986 0.005 47.545", "Al 7.998 0.005 49.483", "Al 5.995 0.005 51.447", "Al 3.997 0.005 53.436", "Al 5.997 6.016 45.592", "Al 3.991 6.016 47.535", "Al 1.988 6.016 49.486", "Al 7.998 6.015 51.447", "Al 6.001 6.015 53.436", "Al 3.991 4.012 45.586", "Al 1.986 4.012 47.544", "Al 7.998 4.012 49.483", "Al 5.995 4.012 51.447", "Al 3.997 4.012 53.436", "Al 1.986 2.009 45.593", "Al 7.998 2.009 47.539", "Al 5.995 2.009 49.487", "Al 3.991 2.008 51.447", "Al 1.994 2.008 53.436", "Al 7.998 0.006 45.589", "Al 5.996 0.005 47.544", "Al 3.991 0.004 49.481", "Al 1.988 0.005 51.447", "Al 8.004 0.005 53.436", "Al 1.986 6.016 45.592", "Al 7.998 6.016 47.537", "Al 5.995 6.016 49.486", "Al 3.991 6.015 51.447", "Al 1.994 6.015 53.436", "Al 7.998 4.012 45.589", "Al 5.996 4.012 47.545", "Al 3.991 4.012 49.481", "Al 1.988 4.012 51.447", "Al 8.004 4.012 53.436"]}, "run_times": ["r²SCAN relaxation in our DFT code, 6 runs (158 atoms): 208 to 421 s each on 16 vCPUs (AMD EPYC).", "search of the dopant's sites with the learned potential PET-MAD (158 atoms): 192 s on 16 vCPUs (AMD EPYC).", "r²SCAN single point in our DFT code, 16 runs (158 atoms): 62 to 505 s each on 16 vCPUs (AMD EPYC).", "HSE06 single point in our DFT code, 4 runs (158 atoms): 313 to 672 s each on 60 vCPUs (Intel Xeon).", "HSE06 single point in our DFT code, 4 runs (158 atoms): 121 to 141 s each on 32 vCPUs (AMD EPYC).", "r²SCAN relaxation in our DFT code, 6 runs (316 atoms): 335 to 547 s each on 32 vCPUs (AMD EPYC).", "r²SCAN single point in our DFT code, 3 runs (316 atoms): 181 to 464 s each on 32 vCPUs (AMD EPYC).", "r²SCAN band edges of a bulk crystal in our DFT code, 2 runs (2 atoms): 5 to 7 s each on 16 vCPUs (AMD EPYC).", "HSE06 band edges of a bulk crystal in our DFT code (2 atoms): 8 s on 16 vCPUs (AMD EPYC)."]}